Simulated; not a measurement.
{"material": "amorphous As₃₉Te₆₁", "family": "selector and phase-change alloys", "design": {"base": "Te", "second": "As", "second_percent": 39, "third": null, "third_percent": 0, "fourth": null, "fourth_percent": 0}, "nominal_atomic_percent": {"As": 39.0, "Te": 61.0}, "method": "One cell of this glass, which learned potentials quenched from the melt and DFT then relaxed. One cell's values scatter about the glass's. The melts were cooled under a load, which was chosen to bring six trial glasses near their measured densities. So fast a quench leaves more disorder than a real glass has, and the composition may really crystallise or unmix. VASP then calculated the cells in r²SCAN+rVV10 at one k-point, without spin. A cell counts as relaxed if no force is over 0.15 eV/Å. A learned potential proposes how the ions follow a strain or a field, and directions in which it slides are pinned. That can leave one cell's modulus a fifth too high. The moduli are Voigt's averages, an upper bound. Neighbours are counted within 0.4 Å of the sum of their covalent radii but not across four-membered rings, and their means are over the atoms. The mean bond length averages each kind of bond's median. The formation energy is from the elements' crystals and molecules, whose runs had their own cutoff and k-meshes, with no correction. The electrons' responses are plain r²SCAN's. The spectrum is of independent electrons on a finer mesh, with the empty bands raised by HSE06's shift. Tauc's line is fitted where α is 100,000 to 400,000 per cm. The index is at 1550 nm, from that spectrum alone. The index leaves out the defects' absorption, below the Tauc gap or under 0.25 eV in r²SCAN. A nearly gapless cell's index can be a fifth from the others'.", "check_against_measurements": {"summary": "Against measurements on chalcogenide films and glasses, this method's mean error, and its root-mean-square error in a change, were: density 3% low and 4% (32 cases, and 1 with no value); Young's modulus 14% low and 20% (32 cases); index 7% high and 11% (18 cases); dielectric constant κ 4% high and 24% (8 cases, and 2 with no value); Tauc gap 22% low and 29% (27 cases). Over amorphous materials of all sorts, they were 1% high and 2% for 50 bond lengths, and 1% high and 13% for 53 coordination numbers. Between like materials the Tauc gap did no better than predicting no change. There were too few cases to judge dielectric constant κ. No formation energy or thermal conductivity was compared.", "properties": {"density": {"bar": "met", "least_change_taken_as_resolved": "10%"}, "Young's modulus": {"bar": "missed, with an error in a change of 20%, against a bar of 13% and 44% for predicting no change", "least_change_taken_as_resolved": "22%"}, "refractive index": {"bar": "missed, with an error in a change of 11%, against a bar of 3.5% and 22% for predicting no change", "least_change_taken_as_resolved": "13%"}, "mean bond length": {"bar": "missed, with an error in a change of 2.7% among films, against a bar of 2% and 22% for predicting no change", "least_change_taken_as_resolved": "4%"}, "mean coordination number": {"bar": "missed, with an error in a change of 13% (15% among films), against a bar of 10% and 69% for predicting no change", "least_change_taken_as_resolved": "17%"}}, "failed": {"Tauc gap, between like materials": "an error in a change of 29%, against a bar of 9% and 24% for predicting no change"}}, "atoms_in_the_cell": {"As": 40, "Te": 62}, "density_g_per_cm3": 5.546, "youngs_modulus_gpa": 20.998, "mean_coordination": 2.51, "mean_bond_length_angstrom": 2.679, "formation_energy_ev_per_atom": 0.118, "bulk_modulus_gpa": 16.776, "shear_modulus_gpa": 8.13, "failures": [], "structure_from_the_learned_potential": {"cubic_cell_side_angstrom": 14.755, "positions_angstrom": {"As": [[13.746, 12.974, 6.848], [11.068, 6.021, 13.401], [7.617, 2.19, 8.973], [11.761, 12.088, 8.076], [6.297, 14.682, 1.484], [3.781, 7.631, 8.073], [0.761, 5.479, 4.454], [4.569, 14.314, 6.964], [3.487, 6.394, 11.744], [11.517, 6.745, 0.948], [0.447, 9.425, 8.19], [10.038, 8.647, 1.237], [9.462, 2.91, 10.469], [13.832, 10.836, 5.575], [1.876, 8.107, 6.641], [1.721, 7.106, 13.35], [2.531, 11.351, 5.063], [6.86, 8.556, 6.805], [2.404, 6.125, 0.752], [1.037, 14.486, 12.254], [10.099, 5.063, 2.022], [10.994, 9.296, 3.476], [4.984, 9.78, 7.916], [0.346, 12.729, 8.856], [13.535, 13.654, 0.13], [1.528, 2.097, 4.188], [7.904, 6.166, 2.426], [2.66, 14.754, 0.818], [14.209, 3.382, 4.478], [9.312, 10.583, 12.817], [8.02, 4.295, 5.678], [5.445, 9.467, 10.32], [11.767, 10.013, 6.661], [6.286, 1.355, 10.865], [3.081, 13.55, 4.087], [9.548, 2.036, 2.825], [5.315, 6.662, 6.351], [3.839, 3.362, 7.163], [14.559, 1.014, 14.014], [8.475, 6.64, 4.825]], "Te": [[5.418, 8.614, 13.867], [1.098, 5.627, 7.059], [2.706, 11.814, 7.699], [12.889, 3.726, 8.471], [7.823, 4.573, 11.727], [4.32, 1.556, 2.146], [8.169, 0.179, 12.382], [11.041, 6.76, 4.589], [3.419, 2.59, 9.769], [5.727, 5.827, 0.118], [9.703, 3.899, 14.362], [2.029, 3.63, 14.586], [0.025, 8.371, 3.309], [3.615, 12.458, 1.732], [6.206, 5.254, 9.501], [1.414, 8.836, 10.674], [8.431, 8.15, 12.96], [13.292, 3.313, 1.987], [7.859, 7.592, 9.047], [0.578, 12.223, 13.509], [14.364, 0.41, 9.521], [11.369, 13.893, 13.398], [8.096, 14.699, 3.451], [0.032, 10.752, 1.906], [6.804, 3.929, 3.335], [4.722, 14.313, 9.663], [8.961, 10.496, 8.71], [12.991, 11.25, 10.372], [10.495, 12.881, 5.46], [7.727, 11.724, 0.281], [11.996, 0.909, 2.607], [11.396, 10.538, 14.692], [10.321, 4.624, 8.626], [7.167, 11.431, 10.698], [8.81, 10.691, 4.041], [12.754, 1.167, 7.309], [0.604, 14.429, 3.711], [7.017, 9.651, 1.983], [13.471, 4.795, 13.021], [3.268, 10.972, 10.974], [13.031, 7.953, 7.727], [1.825, 4.863, 10.384], [12.419, 1.744, 12.706], [6.927, 1.812, 14.575], [2.708, 9.148, 14.693], [12.61, 12.043, 3.541], [10.908, 9.401, 10.79], [5.684, 1.801, 6.11], [4.336, 4.179, 13.107], [4.333, 7.41, 4.029], [9.986, 13.884, 10.243], [3.497, 0.281, 13.069], [5.404, 11.62, 13.43], [1.67, 1.909, 6.806], [5.068, 10.804, 4.723], [3.262, 4.788, 3.783], [8.717, 0.002, 7.941], [14.555, 6.515, 1.237], [13.598, 6.592, 10.834], [6.611, 12.724, 6.542], [10.188, 2.864, 5.239], [12.844, 8.608, 12.892]]}}, "structure_relaxed_by_dft": {"cubic_cell_side_angstrom": 14.837, "positions_angstrom": {"As": [[13.538, 13.061, 6.969], [11.226, 6.02, 13.553], [7.725, 2.61, 9.074], [11.56, 12.041, 8.193], [6.315, 14.734, 1.404], [3.747, 7.645, 8.198], [0.747, 5.502, 4.466], [4.727, 14.419, 7.011], [3.485, 6.451, 11.781], [11.668, 6.78, 1.022], [0.42, 9.503, 8.22], [10.1, 8.667, 1.224], [9.573, 3.156, 10.653], [13.887, 10.919, 5.739], [1.874, 8.172, 6.719], [1.786, 7.187, 13.497], [2.339, 11.39, 5.131], [6.845, 8.432, 6.918], [2.522, 6.08, 0.761], [1.093, 14.555, 12.332], [10.168, 5.186, 2.122], [11.135, 9.186, 3.492], [5.014, 9.768, 8.048], [0.233, 12.818, 8.892], [13.494, 13.726, 0.05], [1.439, 2.109, 4.151], [7.959, 6.32, 2.441], [2.645, 0.031, 0.925], [14.209, 3.407, 4.479], [9.417, 10.643, 12.945], [7.979, 4.411, 5.638], [5.516, 9.447, 10.471], [11.774, 10.015, 6.621], [6.339, 1.546, 10.897], [2.927, 13.617, 4.208], [9.625, 2.06, 2.782], [5.203, 6.604, 6.423], [3.73, 3.392, 7.181], [14.64, 0.993, 14.072], [8.518, 6.76, 4.853]], "Te": [[5.511, 8.743, 14.1], [1.014, 5.706, 7.076], [2.574, 11.977, 7.72], [13.054, 3.636, 8.753], [7.996, 4.614, 12.212], [4.383, 1.497, 2.25], [8.203, 0.239, 12.275], [11.102, 6.599, 4.494], [3.384, 2.613, 9.759], [5.762, 5.817, 0.098], [9.744, 3.913, 14.397], [2.116, 3.609, 14.688], [0.173, 8.227, 3.349], [3.689, 12.601, 1.899], [6.242, 4.863, 9.439], [1.472, 9.019, 10.764], [8.442, 8.253, 13.2], [13.394, 3.288, 1.949], [7.832, 7.231, 9.086], [0.485, 12.319, 13.593], [14.445, 0.405, 9.597], [11.412, 13.944, 13.256], [8.203, 14.752, 3.295], [0.156, 10.656, 1.91], [6.786, 4.097, 3.283], [4.935, 14.449, 9.699], [8.968, 10.303, 8.843], [12.893, 11.241, 10.345], [10.668, 13.51, 5.483], [7.989, 12.076, 0.127], [12.045, 0.93, 2.667], [11.462, 10.567, 14.806], [10.569, 4.785, 8.757], [7.233, 11.461, 10.756], [8.991, 10.663, 4.144], [12.857, 1.172, 7.354], [0.461, 14.492, 3.768], [7.193, 10.16, 2.134], [13.566, 4.763, 13.129], [3.448, 11.01, 11.114], [13.056, 8.022, 7.762], [1.759, 4.931, 10.483], [12.485, 1.78, 12.783], [6.989, 1.694, 14.469], [2.716, 9.251, 0.023], [12.917, 11.833, 3.387], [10.968, 9.275, 10.896], [5.769, 1.911, 6.334], [4.354, 4.233, 13.131], [4.287, 7.484, 4.127], [9.865, 14.366, 9.732], [3.496, 0.305, 13.245], [5.547, 11.702, 13.573], [1.672, 1.837, 6.755], [4.833, 10.667, 4.751], [3.251, 4.811, 3.795], [8.824, 14.714, 7.209], [14.761, 6.436, 1.234], [13.799, 6.592, 10.971], [6.695, 12.789, 6.321], [10.123, 2.906, 5.234], [12.973, 8.656, 12.981]]}}, "run_times": ["melt and quench on a learned NEP in LAMMPS, and an anneal on PET-MAD-S 1.6, 6 runs (98 to 102 atoms): 620 to 680 s each on 4 vCPUs (Intel Xeon).", "r²SCAN+rVV10 relaxation in VASP, 6 runs (98 to 102 atoms): 934 to 2,584 s each on 16 vCPUs (AMD EPYC, Intel Xeon).", "a step, with no result, 4 runs: 104 to 144 s each on 16 vCPUs (AMD EPYC, Intel Xeon).", "r²SCAN+rVV10 elastic constants in VASP, 6 runs (98 to 102 atoms): 768 to 1,751 s each on 16 vCPUs (AMD EPYC, Intel Xeon).", "HSE06 levels in VASP, 4 runs (98 to 102 atoms): 189 to 248 s each on 16 vCPUs (Intel Xeon).", "r²SCAN optical spectrum in VASP, 4 runs (98 to 102 atoms): 447 to 845 s each on 16 vCPUs (AMD EPYC, Intel Xeon)."]}